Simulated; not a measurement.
{"formula": "Tl2PbRuF8", "space_group": "P2/m", "property": "band gap", "method": {"name": "HSE06, without phonons or spin–orbit coupling", "program": "dft", "known_error": "In our one test on a magnet of a 4d or 5d metal HSE06's gap was about 2 eV wider than the measured one, and in 44 magnetic insulators of 3d metals it missed by 0.7 eV on average."}, "notes": ["Whether the gap is direct is judged in the zone of the magnetic cell, which is twice as large as the crystal's primitive cell and folds its bands.", "Excitations within a partly filled d shell can absorb light far below this gap.", "Spin–orbit coupling, which is left out, may change this gap.", "The remaining notes are on the crystal's structure and ground state.", "The magnetic orders were compared without spin–orbit coupling, which is strong on Ru, and can change which is lowest.", "r²SCAN can choose the wrong magnetic order, or give one to a crystal that really has none."], "caution": "The crystal's structure or ground state is in some doubt; see the notes after the results.", "structure": {"cell": {"a": 4.4, "b": 7.603, "c": 6.395, "beta": 95.5}, "sites": [["Tl", "2i", 0, 0.2579, 0], ["Pb", "1g", 0.5, 0, 0.5], ["Ru", "1h", 0.5, 0.5, 0.5], ["F", "2m", 0.0147, 0, 0.2713], ["F", "2n", 0.1288, 0.5, 0.3313], ["F", "4o", 0.3996, 0.3037, 0.6819]], "relaxed_in": "r²SCAN", "starting_structure": "a calculated one from the Alexandria database"}, "values": {"band_gap_eV": 2.5, "gap_type": "indirect", "least_direct_gap_eV": 2.57, "band_gap_with_spin_orbit_eV": null}, "ground_state": {"method": "r²SCAN", "program": "dft", "energy_above_hull_meV_per_atom": 82, "band_gap_eV": 0.84, "band_gap_with_spin_orbit_eV": 0.82, "magnetic_order": "antiferromagnetic"}, "notes_on_the_results": {"notes": ["HSE06 with spin–orbit coupling isn't set up here for magnets. The change that the coupling makes in r²SCAN would leave a gap of 2.49 eV, but what it does to this partly filled shell there needn't hold in HSE06.", "The remaining notes are on the crystal's structure and ground state.", "The crystal's relaxation moved far from the starting structure."]}, "run_times": {"this_property": ["HSE06 single point with band energies (24 atoms, 24 k-points, bands at 5 k-points, spin-polarised): 40 s on 16 vCPUs (AMD EPYC)."]}}